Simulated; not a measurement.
{"what": "the F 1s, C 1s and O 1s XPS lines at a defect", "defect": "a dangling bond on C, backed by three Si", "passivant": "F", "place": "0.9 Å into the 4H-SiC from interface 2, the C face, (000-1), of 4H-SiC under SiO₂", "stack": "SiO₂ on the polar faces of 4H-SiC (model 3)", "series": ["XPS lines: F on the dangling bonds in a stack of SiO₂ on the polar faces of 4H-SiC (model 3)"], "model": "The clean cell has 280 atoms and is 11.1 × 11.1 Å in the plane. It repeats 15 Å of 4H-SiC and 12 Å of amorphous SiO₂, with no vacuum. In the plane the 4H-SiC has r²SCAN's lattice constant (a = 3.078 Å). The film is one small, fully bonded network of about 2.2 g/cm³, which stands in for the glass. Interface 1 has 11 Si–O bonds to the film, with one C adatom on a hollow between three Si (the H3 site). Interface 2 has six C–Si and three C–O bonds to the film. The cell is one of 48 networks that were annealed by switching bonds under a model of springs, with eight H atoms on chosen sorts of site. The learned potential PET-MAD relaxed the lowest, and r²SCAN chose among eight for a low energy, a clean gap, a small field in the channel and a usual density. The cell was aged until 47 anneals and pushes with PET-MAD proposed nothing that r²SCAN put 0.01 eV lower. r²SCAN then relaxed its atoms and its period. A real interface has many local structures, and this is only one.", "method": "XPS binding energies by ΔSCF in VASP 6.6.1, with plane waves to 420 eV and PAW potentials, in the screened hybrid HSE06, the meta-GGA r²SCAN and the GGA PBEsol, each self-consistent. A binding energy is the total energy with one core electron taken from one atom, less the ground state's, with the atoms held. The valence electrons relax about the hole. The hole is spherical and has no spin, and the other core electrons are frozen, so there are no multiplets, spin–orbit splittings, satellites or widths. The structures were relaxed beforehand in our DFT code's HSE06. The runs have the one k-point (¼, ¼, ¼). The electron leaves the cell, and the hole's periodic images are removed by this study's own solution of Komsa and Pasquarello's model, with the layers' calculated optical permittivities. That leaves a lone hole at its nearest interface, with the thick layer on each side going on for ever, and with any layer of under 8.5 Å between them as it is. No layer has free carriers. The defect has the lowest form that a search found near its site, from starts that were built by rule or proposed by learned potentials. It's named as it was built, and its bonds show what it became. Only a few of the added and near atoms have a hole. Most near ones were picked for a bond to an added atom or for the largest change of their potential in our DFT code, so they aren't typical. Each charge has the spin that a search for lower electronic states found in our DFT code, and keeps it with the hole. Of the charges that stayed at the defect, those given are up to three that HSE06 has lowest as the Fermi level crosses the gap of 4H-SiC, with the one at its top, and the neutral one of a bare O vacancy. None under −4 was tried, and those over +4 only for some impurities and added protons. The defect's own images are removed by that model too, with static permittivities, and its cell is lined up with the clean stack at the far atoms. The PAW files are C, F, H, O and Si_GW. VASP's warning from BRMIX comes once, as a charged cell's run starts from neutral atoms' densities, and is harmless there. Where mixing didn't settle, a run went on by direct minimisation, and any error from FEXCP is that first try's.", "known_errors": "Against measurements, this study's HSE06 values (r²SCAN's at metals) were off on average by 0.32 eV (28.4%) in 55 shifts of atoms at interfaces or defects (with the right sign in 50 of the 51 of 0.3 eV or more), 0.33 eV (12.1%) in 16 shifts between layers (with the right sign in 16 of the 16 of 0.3 eV or more) and 0.42 eV (42% of a typical shift of 1 eV) in 38 lines counted from another element's or from a metal's Fermi level. Our marks are 25% with nine right signs in ten for each of the first two groups, and 0.5 eV for the third. By those, the first misses. Without GeO₂'s values, whose miss led us to change Ge's PAW file, the first group was 0.29 eV (26.6%) off, and the first misses. 49 more measured values have no calculated one. A measured peak's assignment to a bonding is itself often inferred, and some were measured on another shell, as Ga's and Ge's 3d. Of the shifts in the first two groups, O's 12 were 0.50 eV (32.1%) off. As a test of the frozen core, HSE06's shifts between gas molecules were set against all-electron ΔSCF in PySCF: F 1s was, on average over 9 shifts, 0.05 eV (3%) off, mostly too large; C 1s was, on average over 6 shifts, 0.09 eV (2%) off, mostly too large; O 1s was, on average over 15 shifts, 0.02 eV (1%) off. In r²SCAN, a cell of twice the area moved six shifts in three clean stacks by up to 0.04 eV (4% of a shift of 1 eV), and a 4 × 4 mesh of k-points by up to 0.01. A shift between two layers includes this model's interface dipole. Its error can only be judged from the band offsets, which have the functional's own error too. In our DFT code's HSE06 its barrier for holes from 4H-SiC into amorphous SiO₂, at its (0001) face, is 0.30 eV (11%) under the median of 4 laboratories' measurements, which span 1.1 eV. Over this study's defects the size checks average 0.02, 0.03 and 0.07 eV at charges 0, ±1 and ±2 (about 9, 3 and 6% of the initial-state changes), though far-reaching forms have none. At ±3 and ±4, where few have one, the correction for the defect's images averages 0.4 eV (25%). No higher charge has one, so those are the least sure. ", "conventions": "A shift is positive where the binding energy is higher, and counts from a layer's mean line in the clean stack: C 1s from that of the 4H-SiC and O 1s from that of the amorphous SiO₂. A mean line is that of the layer's regular inner atoms, with their mean initial state and the mean screening of up to three of them. A shift's initial-state part is that of the core's Kohn–Sham level in the ground state, and its final-state part is the rest, which comes from how the hole is screened. Each binding energy is calculated as a difference from the same line in a gas, and put on an absolute scale by the measured F 1s at 694.23 eV in HF (as given in Huang, J. Chem. Theory Comput., 20, 7990, 2024), C 1s at 290.91 eV in CH₄ (as given in Huang, J. Chem. Theory Comput., 20, 7990, 2024) and O 1s at 539.9 eV in H₂O (as given in Huang, J. Chem. Theory Comput., 20, 7990, 2024). A shift uses no measured value. The valence edge of 4H-SiC is its bulk's, at the layer's middle in the clean stack, in each functional's own bands, and a crystal's includes spin–orbit coupling. Its distance from this cell's last filled level is our DFT code's, with r²SCAN's for PBEsol. A measurement from the Fermi level is higher by that level's height over the edge. An IAO charge is an atom's charge in our DFT code's intrinsic atomic orbitals, in HSE06, without the hole. Atoms keep their numbers in the clean stack. A depth counts from the plane that divides two layers, which an interface's own atoms can lie on either side of. Interface 1 is the Si face, (0001), of 4H-SiC under SiO₂. Interface 2 is the C face, (000-1), of 4H-SiC under SiO₂. Added atoms follow the last. A change is an atom's binding energy with the defect, less its own in the clean stack. Places in Å count from the defect's centre, with z across the layers.", "mean_lines_of_the_clean_stack": [{"line": "C 1s", "layer": "4H-SiC", "inner_atoms": 60, "of_which_a_hole_counts_in_the_mean": 1, "shift_eV": "the zero", "C 1s binding energy from the valence edge of 4H-SiC, eV": {"HSE06": 281.51, "r²SCAN": 281.83, "PBEsol": 282.28}, "standard_deviation_of_their_initial_state_shifts_in_PBEsol_eV": 0.09, "slope_of_the_layer's_initial_state_shifts_along_z_in_PBEsol_eV_per_nm": -0.14, "part of the line that is screening by the other layers, in the continuum model, eV": 0.04}, {"line": "O 1s", "layer": "amorphous SiO₂", "inner_atoms": 29, "of_which_a_hole_counts_in_the_mean": 3, "shift_eV": "the zero", "O 1s binding energy from the valence edge of 4H-SiC, eV": {"HSE06": 531.07, "r²SCAN": 531.56, "PBEsol": 531.79}, "standard_deviation_of_their_initial_state_shifts_in_PBEsol_eV": 0.1, "slope_of_the_layer's_initial_state_shifts_along_z_in_PBEsol_eV_per_nm": 0.19, "part of the line that is screening by the other layers, in the continuum model, eV": -0.16}], "the_same_atoms_in_the_clean_stack": [{"atom": "C13", "place": "0.7 Å into the 4H-SiC from interface 2", "bonds_angstrom": {"H187": 1.098, "Si17": 1.864, "Si24": 1.866, "Si25": 1.872}, "iao_charge": -1.0, "C 1s shift, eV": {"HSE06": 0.28, "r²SCAN": 0.32, "PBEsol": 0.25}, "parts_of_PBEsol's_shift_eV": {"initial_state": -0.17, "final_state": 0.42}}, {"atom": "O228", "place": "1.9 Å into the amorphous SiO₂ from interface 2", "bonds_angstrom": {"Si207": 1.595, "Si210": 1.603}, "bond_angles_degrees": [158], "iao_charge": -0.92, "O 1s shift, eV": {"HSE06": -0.22, "r²SCAN": -0.2, "PBEsol": -0.2}, "parts_of_PBEsol's_shift_eV": {"initial_state": 0.06, "final_state": -0.26}}], "with_the_defect": [{"charge": "0", "net_spin_moment_mu_B": 0, "Fermi levels at which our DFT code's HSE06 has it lowest of the charges that stayed at the defect, in eV over the valence edge of 4H-SiC where that layer comes nearest, in a gap of 3.13 eV": [0.0, 3.13], "place": "at interface 2", "new_bonds_angstrom": {"C13–F281": 1.43}, "atoms_with_a_hole": [{"atom": "F281", "which": "added", "place": "0.7 Å into the amorphous SiO₂ from interface 2", "bonds_angstrom": {"C13": 1.427}, "iao_charge": -0.33, "F 1s binding energy from the valence edge of 4H-SiC, eV": {"HSE06": 684.02, "r²SCAN": 684.53, "PBEsol": 684.75}}, {"atom": "C13", "which": "bonded to the added F", "place": "0.8 Å into the 4H-SiC from interface 2", "bonds_angstrom": {"F281": 1.427, "Si17": 1.885, "Si24": 1.89, "Si25": 1.891}, "iao_charge": -0.49, "C 1s shift, eV": {"HSE06": 2.09, "r²SCAN": 2.07, "PBEsol": 1.98}, "parts_of_PBEsol's_shift_eV": {"initial_state": 1.62, "final_state": 0.36}, "change_eV": {"HSE06": 1.81, "r²SCAN": 1.76, "PBEsol": 1.74}, "parts_of_PBEsol's_change_eV": {"initial_state": 1.78, "final_state": -0.04}}, {"atom": "O228", "which": "3.4 Å from the defect's centre", "place": "1.9 Å into the amorphous SiO₂ from interface 2", "bonds_angstrom": {"Si207": 1.59, "Si210": 1.596}, "bond_angles_degrees": [162], "iao_charge": -0.92, "O 1s shift, eV": {"HSE06": -0.34, "r²SCAN": -0.32, "PBEsol": -0.31}, "parts_of_PBEsol's_shift_eV": {"initial_state": -0.08, "final_state": -0.23}, "change_eV": {"HSE06": -0.12, "r²SCAN": -0.12, "PBEsol": -0.11}, "parts_of_PBEsol's_change_eV": {"initial_state": -0.14, "final_state": 0.03}}], "near_atoms_angstrom": {"C13": [0.0, -0.05, 0.71], "F281": [0.0, 0.05, -0.71], "Si25": [-1.3, 1.19, 1.31], "Si17": [1.72, 0.43, 1.31], "Si24": [-0.36, -1.83, 1.24], "H189": [2.07, 2.13, -0.39], "O235": [2.65, -1.26, -0.68], "H188": [-0.81, 2.9, -0.34], "C14": [-0.83, 2.9, 0.75], "C3": [2.13, 2.15, 0.7], "C9": [-2.99, 0.69, 0.63], "C2": [2.94, -0.89, 0.72], "C6": [-2.09, -2.28, 0.62], "O251": [-0.85, -2.44, -1.97], "O274": [-2.71, -0.79, -1.76], "O228": [-2.19, 1.74, -1.94], "C40": [-1.27, 1.17, 3.19], "C39": [-0.39, -1.79, 3.16], "C32": [1.72, 0.43, 3.2]}, "PBEsol's initial-state changes of the near atoms' lines, with no hole, eV": {"C13 1s": 1.78, "Si25 2p": -0.01, "Si17 2p": 0.02, "Si24 2p": 0.02, "O235 1s": -0.06, "C14 1s": 0.02, "C3 1s": 0.02, "C9 1s": 0.04, "C2 1s": 0.01, "C6 1s": 0.04, "O251 1s": -0.13, "O274 1s": -0.09, "O228 1s": -0.14, "C40 1s": 0.05, "C39 1s": 0.09, "C32 1s": 0.07}}], "agreement_of_the_functionals_on_the_changes": {"margin": 0.1, "all methods": {"on_each_atom's_sign": {"agree": 2, "disagree": 0}, "on_each_pair's_order": {"agree": 1, "disagree": 0}}, "r²SCAN against HSE06": {"on_each_atom's_sign": {"agree": 2, "disagree": 0}, "on_each_pair's_order": {"agree": 1, "disagree": 0}, "mean_difference": -0.025, "mean_absolute_difference_as_percent_of_the_mean_size": 2.6, "mean_absolute_difference_in_changes_between_atoms_as_percent_of_their_mean_size": 2.6}, "PBEsol against HSE06": {"on_each_atom's_sign": {"agree": 2, "disagree": 0}, "on_each_pair's_order": {"agree": 1, "disagree": 0}, "mean_difference": -0.03, "mean_absolute_difference_as_percent_of_the_mean_size": 4.1, "mean_absolute_difference_in_changes_between_atoms_as_percent_of_their_mean_size": 4.1}}, "median minutes for one hole on 32 CPUs, with each functional starting from the last one's orbitals": {"PBEsol": 3.2, "r²SCAN": 3.8, "HSE06": 19.1}, "run_times": ["single points of the ground state in VASP, in PBEsol, then r²SCAN, then HSE06, 2 runs (280 atoms): 1,972 to 2,459 s each on 32 vCPUs (AMD EPYC).", "single points with a core hole in VASP, in PBEsol, then r²SCAN, then HSE06, 9 runs (280 atoms): 1,056 to 2,046 s each on 32 vCPUs (AMD EPYC, Intel Xeon)."]}